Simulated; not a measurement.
{"formula": "Rb2BaUSe4", "space_group": "P2/m", "property": "Bader charges", "method": {"name": "r²SCAN+rVV10, with Bader's analysis of the density", "program": "our DFT code", "known_error": "In our tests on over 100 crystals, our DFT code's and VASP's mean charges of an element differed by 0.01 e in the median, and by about 0.3 e at most, in perchlorates, where our DFT code's match a calculation with all the electrons."}, "notes": ["A Bader charge is not an oxidation state: in a salt it's usually smaller, and in an alloy it also counts how the atoms share the space.", "Our own script averages the atoms' charges, and gives any maximum of the density on a bond between two like atoms of a non-metal or metalloid to those atoms.", "The values leave out spin–orbit coupling.", "The remaining notes are on the crystal's structure and ground state.", "A partly filled 5f shell has several states in r²SCAN, and a calculation can end in one that is up to 0.1 eV per atom above the lowest, with another gap and another ranking of the magnetic orders.", "The ground state's moments on uranium are the spins alone, without the orbital moments that spin–orbit coupling brings. The real moments on uranium, and their order, may be quite different, or they may vanish.", "r²SCAN puts the filled 5f levels of uranium too high and the empty ones too low, so the real gap may be much wider than r²SCAN's.", "r²SCAN+rVV10 can choose the wrong magnetic order, or give one to a crystal that really has none."], "caution": "The crystal's structure or ground state is in some doubt; see the notes after the results.", "values": {"mean_charges_e": {"Rb": 0.79, "Ba": 1.42, "U": 2.01, "Se": -1.25}, "mean_basin_volumes_Å3": {"Rb": 30.0, "Ba": 27.7, "U": 21.9, "Se": 41.3}}, "structure": {"cell": {"a": 7.884, "b": 4.452, "c": 8.247, "beta": 108}, "sites": [["Rb", "1a", 0, 0, 0], ["Rb", "1e", 0.5, 0.5, 0], ["Ba", "1f", 0, 0.5, 0.5], ["U", "1g", 0.5, 0, 0.5], ["Se", "2m", 0.2759, 0, 0.706], ["Se", "2n", 0.2926, 0.5, 0.3002]], "relaxed_in": "r²SCAN+rVV10", "starting_structure": "a calculated one from the Alexandria database"}, "ground_state": {"method": "r²SCAN+rVV10", "program": "our DFT code", "energy_above_hull_meV_per_atom": 11, "magnetic_order": "ferromagnetic", "kind_of_order_is_decided_in_this_method": false}, "notes_on_the_results": {"notes": ["The remaining notes are on the crystal's structure and ground state.", "The magnetic order is undecided, since the lowest states are too close to rank with confidence."]}, "run_times": {"this_property": ["Our DFT code, r²SCAN+rVV10 single point with Bader charges (8 atoms, 140 k-points, spin-polarised): 4.6 min on 16 vCPUs (Intel Xeon)."]}}